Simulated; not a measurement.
{"material": "amorphous SiO₂/largely crystalline HfO₂ with an oxide layer of 75% Ba and 25% Po", "family": "dipole layers between amorphous silica and largely crystalline hafnia", "design": {"dopant": "Ba", "codopant": "Po", "share": 25}, "added_cations_1e14_per_cm2": {"Ba": 5.44, "Po": 1.81}, "method": "Learned potentials made this structure. NEP89 quenched the two films, and PET-MAD relaxed them, and then, with every mass set to 25 u, melted the middle of the stack at 5000 K, held it at 3200 K for 4.5 ps, cooled it to 1400 K in 9 ps and then to 100 K, and relaxed it. r²SCAN at 500 eV (PAW, Γ point, dipole correction) then relaxed it for up to 12 steps, towards 0.12 eV/Å. Atoms tagged 0 stayed where the potentials put them, and those tagged 2 moved as one body. The undoped stacks' and crystalline oxides' values were calculated beforehand in the DFT code, with the same PAW files. A threshold shift is the vacuum step of a blank, which is the same stack with a layer of HfO₂, less this stack's.", "check_against_measurements": "This method missed its check: for six elements, differences between mean shifts were 0.32 V off, where 0.25 was allowed and predicting no change gives 0.44. That supports a large change's direction, and not its size. The other quantities are unchecked. No measured shift was compared for Ba. No measured shift was compared for Po.", "limits": "There is no silicon channel, gate metal or fixed charge, and the layer was put at the interface by hand. The potentials have no explicit long-range electrostatics. PET-MAD's energies favour large dipoles more than r²SCAN's do, so it probably exaggerates differences between layers. The slab's free faces can set its gap. The melt's height is fixed by an assumed volume for each oxide, which the added thickness mostly repeats.", "note": "This is one small glass. Its step scatters from glass to glass by 0.6 to 1.2 V, depending on the layer, so only the mean of many is a prediction. A state's shares are as the DFT code divides it among the atoms, and another division would give other shares.", "zero_of_the_shifts": "The blank only adds HfO₂ to HfO₂, which should shift nothing, yet its vacuum step lies 0.26 ± 0.05 V from that of the stack with no layer, for an unknown cause. So the zero of these shifts is unsure by about that much, and those from the blank were mostly more negative than the measured ones.", "threshold_shift_of_all_cells_V": {"mean": -1.208, "standard_error": 0.083, "cells": 128, "mean_from_the_stack_with_no_layer": -0.944}, "r2SCAN": {"vacuum_step_hafnia_less_silica_eV": -2.203, "slab_gap_eV": 1.78, "highest_filled_state_shares": {"O": 0.92, "Si": 0.05, "Hf": 0.0, "Ba": 0.02, "Po": 0.0}, "lowest_empty_state_shares": {"O": 0.45, "Si": 0.02, "Hf": 0.02, "Ba": 0.11, "Po": 0.39}, "threshold_shift_V": 0.341, "largest_force_left_eV_per_angstrom": 0.117, "dopants": {"Ba": {"effective_coordination_number": 5.29, "oxygen_bond_angstrom": 2.657, "share_of_its_oxygens_on_Si": 0.59, "share_of_its_oxygens_on_Hf": 0.47}, "Po": {"effective_coordination_number": 4.03, "oxygen_bond_angstrom": 2.095, "share_of_its_oxygens_on_Si": 0.38, "share_of_its_oxygens_on_Hf": 0.5}}, "Si_O_Si_bridges": 43, "oxygens_on_one_Si": 11, "O_O_bonds": 0}, "structure_from_the_learned_potentials": {"cell_angstrom": [10.5, 10.5, 30.0], "elements": "O O O O Si O Si O O O O O Si O O Si Si Si O Si Si O O O Si O Si O O Si O O O Si O O O O O Si Si O O Si O O O O O Si Si O O O O O O Si Si O Si O O O Si Si O O Si O O Si O Hf Hf O O O O O O O O O O O O Hf O O Hf Hf O O O Hf Hf O O Hf O Hf Hf O Hf Hf Hf Hf O O Hf O Hf O O O O O O O O O O Hf O O O O Hf Hf Hf Hf O O O O Hf O Hf O O Hf O O Ba Po O Ba O Po O O O Ba Ba O Ba O O Ba O O", "tags": "010011110010000101000110111100010010000011101100100010111111000110101101212112222211122112221222111211121121112222121111211121222112122222212111111111111111111111", "positions_angstrom": [[7.958, 3.794, 7.852], [6.126, 8.496, 10.234], [5.118, 6.359, 5.552], [9.864, 5.05, 6.302], [2.964, 9.509, 9.901], [0.892, 3.22, 10.091], [3.801, 4.954, 10.501], [6.235, 1.846, 11.231], [9.252, 0.925, 8.004], [0.346, 1.408, 5.871], [4.49, 4.041, 11.644], [6.62, 9.999, 7.866], [1.799, 3.466, 8.815], [5.679, 4.941, 7.641], [5.818, 0.955, 5.693], [9.917, 7.46, 12.44], [1.825, 1.175, 6.548], [6.256, 6.907, 10.468], [1.164, 7.209, 6.759], [4.845, 2.131, 6.244], [5.746, 4.946, 6.008], [6.459, 3.821, 9.929], [1.056, 10.422, 14.277], [1.703, 10.051, 6.554], [5.537, 1.17, 13.735], [3.292, 6.967, 13.532], [7.374, 5.814, 13.065], [7.173, 4.393, 12.285], [5.318, 7.782, 7.882], [0.31, 5.913, 7.333], [3.46, 8.271, 6.207], [3.081, 8.283, 11.094], [8.858, 8.914, 9.033], [5.643, 9.071, 8.815], [4.918, 6.097, 10.131], [2.117, 8.838, 8.633], [7.311, 4.863, 5.544], [4.976, 3.59, 5.492], [1.847, 2.175, 7.836], [2.095, 8.552, 7.034], [8.966, 7.411, 9.439], [9.555, 8.915, 13.124], [7.896, 0.231, 10.381], [9.296, 1.217, 6.374], [6.651, 5.999, 14.458], [3.3, 4.01, 9.292], [4.357, 10.012, 9.133], [9.771, 6.56, 8.359], [7.598, 6.506, 9.626], [6.4, 3.652, 8.325], [5.002, 7.804, 6.282], [8.697, 2.614, 5.798], [9.696, 7.297, 10.864], [8.28, 0.032, 5.825], [0.014, 0.071, 10.185], [6.612, 6.892, 12.064], [2.565, 5.723, 11.222], [9.192, 10.476, 9.388], [7.57, 1.053, 11.727], [0.998, 7.294, 12.608], [6.719, 10.214, 6.229], [3.318, 1.574, 5.97], [5.481, 2.404, 7.754], [4.077, 0.337, 13.418], [10.297, 9.408, 14.519], [8.514, 4.124, 6.356], [2.617, 0.307, 10.674], [6.064, 8.851, 5.604], [5.965, 3.374, 11.672], [8.977, 6.239, 13.046], [1.253, 4.799, 8.066], [2.535, 7.109, 12.085], [6.42, 2.418, 22.684], [6.388, 7.838, 18.705], [7.885, 2.416, 24.077], [5.425, 1.047, 15.368], [3.113, 5.505, 16.533], [1.167, 5.918, 22.687], [1.168, 9.423, 22.684], [1.17, 2.421, 22.694], [9.143, 9.431, 22.486], [3.931, 7.672, 24.443], [1.149, 7.237, 17.37], [7.808, 0.35, 19.895], [8.864, 6.242, 17.263], [6.737, 4.164, 24.506], [3.894, 9.432, 22.488], [0.972, 6.979, 19.33], [7.432, 8.518, 17.165], [3.93, 4.17, 24.454], [5.307, 7.666, 22.977], [7.89, 5.915, 24.076], [0.19, 5.05, 18.687], [1.492, 7.671, 24.496], [9.146, 2.419, 22.495], [5.301, 0.668, 22.976], [9.111, 9.307, 20.386], [2.76, 0.513, 19.908], [5.128, 9.336, 18.676], [0.051, 0.671, 22.979], [7.743, 7.965, 20.031], [6.291, 4.105, 19.215], [3.992, 9.503, 20.324], [6.743, 7.666, 24.502], [4.025, 6.148, 20.414], [9.452, 8.056, 16.904], [7.89, 9.42, 24.073], [3.932, 2.172, 20.227], [10.451, 7.751, 20.863], [2.713, 2.882, 18.707], [2.64, 5.918, 24.073], [6.417, 9.418, 22.688], [2.638, 2.42, 24.081], [9.177, 4.17, 24.45], [0.264, 7.978, 15.188], [1.486, 0.668, 24.505], [5.104, 0.65, 20.924], [0.688, 3.32, 16.709], [2.379, 5.454, 19.597], [7.163, 3.964, 17.453], [9.177, 0.668, 24.451], [2.716, 7.872, 19.977], [4.771, 4.191, 20.763], [8.717, 1.998, 20.376], [6.734, 0.668, 24.502], [5.162, 7.752, 20.865], [3.928, 0.671, 24.45], [1.489, 4.172, 24.508], [0.055, 7.671, 22.974], [2.138, 7.001, 15.466], [1.971, 4.462, 17.837], [0.054, 4.168, 22.982], [9.312, 2.408, 18.544], [9.144, 5.921, 22.49], [9.182, 7.672, 24.443], [3.897, 5.916, 22.49], [2.638, 9.423, 24.071], [3.894, 2.423, 22.496], [5.302, 4.165, 22.981], [10.066, 9.0, 18.578], [6.418, 5.914, 22.691], [9.176, 4.264, 17.402], [7.763, 3.781, 20.388], [5.401, 2.382, 18.888], [5.481, 8.351, 14.047], [0.446, 3.527, 14.646], [9.311, 9.906, 15.702], [7.08, 0.707, 17.343], [5.622, 2.737, 13.38], [2.98, 0.425, 15.184], [5.428, 5.995, 18.861], [10.267, 0.68, 20.801], [2.424, 2.404, 14.723], [1.019, 1.4, 11.891], [0.916, 0.884, 18.236], [9.071, 3.848, 15.446], [5.249, 4.174, 15.489], [6.775, 0.283, 13.072], [3.203, 8.731, 15.541], [9.132, 4.066, 10.41], [8.799, 1.963, 12.157], [1.065, 5.38, 14.756]]}, "structure_after_r2SCAN": {"cell_angstrom": [10.5, 10.5, 30.0], "elements": "O O O O Si O Si O O O O O Si O O Si Si Si O Si Si O O O Si O Si O O Si O O O Si O O O O O Si Si O O Si O O O O O Si Si O O O O O O Si Si O Si O O O Si Si O O Si O O Si O Hf Hf O O O O O O O O O O O O Hf O O Hf Hf O O O Hf Hf O O Hf O Hf Hf O Hf Hf Hf Hf O O Hf O Hf O O O O O O O O O O Hf O O O O Hf Hf Hf Hf O O O O Hf O Hf O O Hf O O Ba Po O Ba O Po O O O Ba Ba O Ba O O Ba O O", "tags": "010011110010000101000110111100010010000011101100100010111111000110101101212112222211122112221222111211121121112222121111211121222112122222212111111111111111111111", "positions_angstrom": [[7.958, 3.794, 7.852], [6.109, 8.468, 10.236], [5.118, 6.359, 5.552], [9.864, 5.05, 6.302], [2.976, 9.489, 9.901], [0.912, 3.219, 10.101], [3.83, 4.902, 10.472], [6.206, 1.829, 11.279], [9.252, 0.925, 8.004], [0.346, 1.408, 5.871], [4.534, 4.029, 11.641], [6.62, 9.999, 7.866], [1.799, 3.466, 8.815], [5.679, 4.941, 7.641], [5.818, 0.955, 5.693], [9.933, 7.453, 12.43], [1.825, 1.175, 6.548], [6.269, 6.861, 10.364], [1.164, 7.209, 6.759], [4.845, 2.131, 6.244], [5.746, 4.946, 6.008], [6.488, 3.794, 9.934], [1.368, 10.381, 14.187], [1.703, 10.051, 6.554], [5.7, 1.242, 13.77], [3.308, 6.993, 13.442], [7.427, 5.806, 13.03], [7.258, 4.38, 12.266], [5.318, 7.782, 7.882], [0.31, 5.913, 7.333], [3.46, 8.271, 6.207], [3.152, 8.217, 11.035], [8.858, 8.914, 9.033], [5.643, 9.071, 8.815], [4.923, 6.058, 10.086], [2.117, 8.838, 8.633], [7.311, 4.863, 5.544], [4.976, 3.59, 5.492], [1.847, 2.175, 7.836], [2.095, 8.552, 7.034], [8.933, 7.41, 9.406], [9.727, 8.915, 13.171], [7.878, 0.229, 10.359], [9.296, 1.217, 6.374], [6.627, 6.048, 14.371], [3.32, 3.966, 9.268], [4.357, 10.012, 9.133], [9.771, 6.56, 8.359], [7.562, 6.499, 9.458], [6.4, 3.652, 8.325], [5.002, 7.804, 6.282], [8.697, 2.614, 5.798], [9.537, 7.289, 10.888], [8.28, 0.032, 5.825], [0.01, 0.05, 10.175], [6.721, 6.814, 11.928], [2.586, 5.66, 11.177], [9.185, 10.477, 9.377], [7.606, 1.093, 11.686], [1.001, 7.218, 12.45], [6.719, 10.214, 6.229], [3.318, 1.574, 5.97], [5.481, 2.404, 7.754], [4.248, 0.427, 13.416], [10.609, 9.385, 14.49], [8.514, 4.124, 6.356], [2.622, 0.228, 10.76], [6.064, 8.851, 5.604], [6.02, 3.385, 11.677], [9.014, 6.267, 13.117], [1.253, 4.799, 8.066], [2.545, 7.059, 12.002], [6.871, 2.643, 22.808], [6.865, 8.056, 18.97], [8.336, 2.64, 24.201], [5.604, 1.087, 15.406], [3.458, 5.566, 16.595], [1.618, 6.143, 22.811], [1.618, 9.648, 22.808], [1.621, 2.646, 22.818], [9.594, 9.656, 22.61], [4.382, 7.897, 24.567], [1.541, 7.355, 17.387], [8.287, 0.527, 19.945], [9.253, 6.376, 17.095], [7.188, 4.389, 24.63], [4.345, 9.657, 22.612], [1.403, 7.293, 19.412], [8.015, 8.753, 17.539], [4.38, 4.395, 24.578], [5.758, 7.891, 23.102], [8.341, 6.14, 24.2], [0.521, 5.358, 18.826], [1.943, 7.896, 24.62], [9.596, 2.644, 22.619], [5.752, 0.893, 23.1], [9.598, 9.501, 20.501], [3.202, 0.716, 19.987], [5.621, 9.572, 18.819], [0.502, 0.896, 23.103], [8.202, 8.159, 20.326], [6.656, 4.281, 19.308], [4.447, 9.74, 20.442], [7.194, 7.891, 24.626], [4.448, 6.371, 20.53], [9.934, 8.182, 16.978], [8.341, 9.645, 24.197], [4.306, 2.4, 20.362], [10.935, 7.973, 21.017], [2.977, 3.148, 18.976], [3.09, 6.143, 24.197], [6.868, 9.642, 22.812], [3.089, 2.644, 24.205], [9.628, 4.395, 24.574], [0.635, 7.987, 15.158], [1.937, 0.893, 24.629], [5.532, 0.9, 21.044], [1.042, 3.567, 16.884], [2.798, 5.748, 19.696], [7.555, 4.101, 17.574], [9.628, 0.893, 24.575], [3.169, 8.137, 20.05], [5.173, 4.41, 20.883], [9.143, 2.186, 20.486], [7.185, 0.893, 24.626], [5.598, 7.974, 20.984], [4.379, 0.896, 24.574], [1.94, 4.397, 24.632], [0.506, 7.896, 23.098], [2.48, 7.002, 15.459], [2.299, 4.713, 18.012], [0.504, 4.393, 23.106], [9.767, 2.646, 18.702], [9.595, 6.146, 22.614], [9.633, 7.897, 24.567], [4.348, 6.141, 22.614], [3.09, 9.648, 24.195], [4.346, 2.648, 22.62], [5.753, 4.39, 23.105], [10.618, 9.062, 18.724], [6.869, 6.139, 22.815], [9.551, 4.441, 17.463], [8.076, 3.899, 20.513], [5.683, 2.605, 18.933], [5.461, 8.423, 13.515], [0.822, 3.511, 14.812], [9.715, 9.92, 15.733], [7.332, 0.816, 17.428], [5.74, 2.813, 13.432], [3.243, 0.339, 15.196], [5.885, 6.213, 19.013], [10.71, 0.887, 20.928], [2.696, 2.37, 15.166], [0.987, 1.381, 11.861], [1.344, 1.16, 18.349], [9.425, 3.781, 15.564], [5.537, 4.183, 15.635], [6.931, 0.349, 13.096], [3.625, 8.689, 15.484], [9.172, 4.123, 10.355], [8.824, 2.04, 12.036], [1.427, 5.361, 14.753]]}, "run_times": ["melt and quench of 2 cells with the learned potential PET-MAD, 64 runs (162 atoms): 1,970 to 12,846 s each on 4 vCPUs (AMD EPYC, Intel Xeon).", "r²SCAN relaxation, 128 runs (162 atoms): 371 to 2,532 s each on 16 vCPUs (AMD EPYC, Intel Xeon).", "HSE06 single point, 4 runs (162 atoms): 584 to 1,464 s each on 16 vCPUs (AMD EPYC, Intel Xeon)."]}